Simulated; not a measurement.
{"formula": "C20H26Cl6N6O4Pu", "space_group": "P-1", "property": "electric field gradients and quadrupole couplings", "method": {"name": "r²SCAN+rVV10", "program": "dft", "known_error": "In our tests on 74 crystals, 83 quadrupole couplings of various elements lay typically 10% from the measured ones, and within 25% four times in five, though small ones can be far off."}, "notes": ["The gradients are for atoms at rest. Vzz is the tensor's principal value of largest size. A coupling is the size of eQVzz/h, for the isotope's tabulated quadrupole moment Q (Stone, IAEA, INDC(NDS)-0833, 2021). A site's number counts its element's sites in the structure's order.", "Spin–orbit coupling is left out, which can move the gradients at and beside Pu. In our tests it moved some heavy elements' by next to nothing, and Bi's in Bi₂Se₃ by over half.", "Our tests had no ²H, and no ¹⁴N in a molecule. Where water or a CH₃, NH₃ or NH₄ group turns, a measured coupling is an average, and can be far smaller.", "The remaining notes are on the crystal's structure and ground state.", "The ground state's two gaps alone don't show whether spin–orbit coupling has inverted the bands.", "With spin–orbit coupling a gap in r²SCAN+rVV10 is usually too narrow, unless the bands are inverted, so it needn't be nearer the real one than the gap without."], "caution": "Some of these results are doubtful; see the notes after them.", "values": {"sites": {"N1": {"Vzz_1e21_V_per_m2": 2.73, "asymmetry": 0.55, "isotope": "14N", "quadrupole_coupling_size_MHz": 1.35, "highest_NQR_line_MHz": 1.2}, "N2": {"Vzz_1e21_V_per_m2": -6.54, "asymmetry": 0.62, "isotope": "14N", "quadrupole_coupling_size_MHz": 3.23, "highest_NQR_line_MHz": 2.93}, "N3": {"Vzz_1e21_V_per_m2": 2.26, "asymmetry": 0.9, "isotope": "14N", "quadrupole_coupling_size_MHz": 1.11, "highest_NQR_line_MHz": 1.09}, "H1": {"Vzz_1e21_V_per_m2": 3.94, "asymmetry": 0.11, "isotope": "2H", "quadrupole_coupling_size_MHz": 0.273, "highest_NQR_line_MHz": 0.212}, "H2": {"Vzz_1e21_V_per_m2": 2.83, "asymmetry": 0.08, "isotope": "2H", "quadrupole_coupling_size_MHz": 0.195, "highest_NQR_line_MHz": 0.15}, "H3": {"Vzz_1e21_V_per_m2": 2.65, "asymmetry": 0.06, "isotope": "2H", "quadrupole_coupling_size_MHz": 0.183, "highest_NQR_line_MHz": 0.14}, "H4": {"Vzz_1e21_V_per_m2": 2.73, "asymmetry": 0.07, "isotope": "2H", "quadrupole_coupling_size_MHz": 0.188, "highest_NQR_line_MHz": 0.145}, "H5": {"Vzz_1e21_V_per_m2": 2.82, "asymmetry": 0.07, "isotope": "2H", "quadrupole_coupling_size_MHz": 0.195, "highest_NQR_line_MHz": 0.15}, "H6": {"Vzz_1e21_V_per_m2": 2.32, "asymmetry": 0.19, "isotope": "2H", "quadrupole_coupling_size_MHz": 0.16, "highest_NQR_line_MHz": 0.128}, "H7": {"Vzz_1e21_V_per_m2": 3.45, "asymmetry": 0.12, "isotope": "2H", "quadrupole_coupling_size_MHz": 0.239, "highest_NQR_line_MHz": 0.186}, "H8": {"Vzz_1e21_V_per_m2": 2.72, "asymmetry": 0.07, "isotope": "2H", "quadrupole_coupling_size_MHz": 0.188, "highest_NQR_line_MHz": 0.144}, "H9": {"Vzz_1e21_V_per_m2": 2.53, "asymmetry": 0.27, "isotope": "2H", "quadrupole_coupling_size_MHz": 0.175, "highest_NQR_line_MHz": 0.143}, "H10": {"Vzz_1e21_V_per_m2": 2.81, "asymmetry": 0.08, "isotope": "2H", "quadrupole_coupling_size_MHz": 0.194, "highest_NQR_line_MHz": 0.15}, "H11": {"Vzz_1e21_V_per_m2": 2.84, "asymmetry": 0.13, "isotope": "2H", "quadrupole_coupling_size_MHz": 0.196, "highest_NQR_line_MHz": 0.154}, "H12": {"Vzz_1e21_V_per_m2": 2.83, "asymmetry": 0.07, "isotope": "2H", "quadrupole_coupling_size_MHz": 0.196, "highest_NQR_line_MHz": 0.15}, "H13": {"Vzz_1e21_V_per_m2": 2.74, "asymmetry": 0.07, "isotope": "2H", "quadrupole_coupling_size_MHz": 0.19, "highest_NQR_line_MHz": 0.146}, "Pu": {"Vzz_1e21_V_per_m2": null}, "C1": {"Vzz_1e21_V_per_m2": -3.41, "asymmetry": 0.77}, "C2": {"Vzz_1e21_V_per_m2": 2.27, "asymmetry": 0.47}, "C3": {"Vzz_1e21_V_per_m2": 2.08, "asymmetry": 0.33}, "C4": {"Vzz_1e21_V_per_m2": -3.5, "asymmetry": 0.77}, "C5": {"Vzz_1e21_V_per_m2": -3.19, "asymmetry": 0.97}, "C6": {"Vzz_1e21_V_per_m2": -3.25, "asymmetry": 0.81}, "C7": {"Vzz_1e21_V_per_m2": 2.31, "asymmetry": 0.55}, "C8": {"Vzz_1e21_V_per_m2": -3.29, "asymmetry": 0.81}, "C9": {"Vzz_1e21_V_per_m2": 2.33, "asymmetry": 0.35}, "C10": {"Vzz_1e21_V_per_m2": -3.7, "asymmetry": 0.78}, "O1": {"Vzz_1e21_V_per_m2": 2.64, "asymmetry": 0.04, "isotope": "17O", "quadrupole_coupling_size_MHz": 1.63, "highest_NQR_line_MHz": 0.49}, "O2": {"Vzz_1e21_V_per_m2": -13.7, "asymmetry": 0.85, "isotope": "17O", "quadrupole_coupling_size_MHz": 8.49, "highest_NQR_line_MHz": 2.3}, "Cl1": {"Vzz_1e21_V_per_m2": 6.24, "asymmetry": 0.9, "Vzz_axis": "at 44° to the line to its nearest atom, an H", "isotope": "35Cl", "quadrupole_coupling_size_MHz": 12.3, "highest_NQR_line_MHz": 6.94}, "Cl2": {"Vzz_1e21_V_per_m2": -3.76, "asymmetry": 0.61, "Vzz_axis": "at 87° to the line to its nearest atom, an H", "isotope": "35Cl", "quadrupole_coupling_size_MHz": 7.43, "highest_NQR_line_MHz": 3.93}, "Cl3": {"Vzz_1e21_V_per_m2": 6.1, "asymmetry": 0.84, "Vzz_axis": "towards a neighbouring Pu", "isotope": "35Cl", "quadrupole_coupling_size_MHz": 12.0, "highest_NQR_line_MHz": 6.7}}}, "structure": {"cell": {"a": 6.894, "b": 9.667, "c": 11.393, "alpha": 72.03, "beta": 72.38, "gamma": 77.76}, "sites": [["N", "2i", 0.2384, 0.0153, 0.4317], ["N", "2i", 0.2938, 0.5863, 0.6442], ["N", "2i", 0.3272, 0.3751, 0.012], ["H", "2i", 0.1414, 0.3221, 0.6252], ["H", "2i", 0.1522, 0.7048, 0.8535], ["H", "2i", 0.1895, 0.5638, 0.0686], ["H", "2i", 0.1956, 0.9383, 0.2914], ["H", "2i", 0.2181, 0.6788, 0.4203], ["H", "2i", 0.2314, 0.1242, 0.3765], ["H", "2i", 0.2397, 0.3581, 0.4772], ["H", "2i", 0.286, 0.0806, 0.5763], ["H", "2i", 0.2927, 0.512, 0.5958], ["H", "2i", 0.3283, 0.8303, 0.7125], ["H", "2i", 0.332, 0.3236, 0.105], ["H", "2i", 0.4281, 0.3121, 0.7278], ["H", "2i", 0.4521, 0.1876, 0.9504], ["Pu", "1a", 0, 0, 0], ["C", "2i", 0.221, 0.9069, 0.3859], ["C", "2i", 0.2279, 0.5934, 0.8672], ["C", "2i", 0.234, 0.7646, 0.4581], ["C", "2i", 0.2437, 0.5165, 0.9878], ["C", "2i", 0.2705, 0.7303, 0.58], ["C", "2i", 0.2716, 0.9869, 0.5477], ["C", "2i", 0.2903, 0.8466, 0.6237], ["C", "2i", 0.3009, 0.5222, 0.7687], ["C", "2i", 0.3782, 0.3725, 0.7996], ["C", "2i", 0.3914, 0.3018, 0.9215], ["O", "2i", 0.0668, 0.1081, 0.0754], ["O", "2i", 0.2617, 0.3555, 0.5592], ["Cl", "2i", 0.0792, 0.7668, 0.1832], ["Cl", "2i", 0.2295, 0.3418, 0.3005], ["Cl", "2i", 0.3815, 0.9661, 0.8622]], "relaxed_in": "r²SCAN+rVV10", "starting_structure": "a measured one from the Crystallography Open Database"}, "ground_state": {"method": "r²SCAN+rVV10", "program": "dft", "energy_above_hull_meV_per_atom": 234, "magnetic_order": "none"}, "notes_on_the_results": {"notes": ["In 10²¹ V/m², Vzz comes out as +96.9 (asymmetry 0.08) at Pu. That isn't given as a value, since the f shell may be partly filled, and this calculation can't be relied on for which of its orbitals are filled.", "By Löwdin's projections, Cl1's p orbital along the axis of Vzz holds 1.74 electrons, and the two across it 1.86 each on average; Cl2's p orbital along the axis of Vzz holds 1.96 electrons, and the two across it 1.86 each on average; Cl3's p orbital along the axis of Vzz holds 1.74 electrons, and the two across it 1.86 each on average. These counts move charge from anions to cations, so they compare only between sites with like neighbours, and to about 0.03 electron. In our tests an imbalance of under 0.2 electron followed the gradient poorly.", "Where the asymmetry is near 1, Vzz's sign and axis say little.", "The remaining notes are on the crystal's structure and ground state.", "In our tests on crystals of molecules, so narrow a gap in r²SCAN+rVV10 was typically 25 to 40% narrower than HSE06's, which may itself be too narrow."]}, "run_times": {"this_property": ["r²SCAN+rVV10 single point with electric field gradients (63 atoms, 72 k-points): 83 s on 16 vCPUs (Intel Xeon).", "r²SCAN+rVV10 single point (63 atoms, 72 k-points): 2.6 min on 16 vCPUs (Intel Xeon).", "Together these used 63 vCPU-minutes."]}}